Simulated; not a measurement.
{"formula": "NaCaSiO3(OH)", "space_group": "P2_1", "property": "point defect", "of": {"defect": "Li on Ca's site"}, "method": {"name": "HSE06 supercell at one k-point, with the atoms held where r²SCAN left them after a search in PBEsol, and corrected for its size", "program": "VASP 6.6.1, with our DFT code for the band gap and the permittivities, and pydefect 0.10.1 for the correction", "known_error": "Only two deep acceptors' levels were checked, which were 0.06 and 0.13 eV deeper than measured; it binds localised holes less deeply than our study in r²SCAN, by up to 2 eV in the widest gaps."}, "notes": ["Charges from +1 to −1 were calculated, in a supercell of 96 atoms whose images lie 9.8 Å apart. There, at one mean-value k-point, away from Γ, VASP relaxed eight defect structures with PBEsol, and then, with r²SCAN, the best at each charge that the defect held. A relaxation stops, often at its first step in the second functional, once it is predicted to gain under 4 meV more in the first or 8 meV in the second, and that gain is counted. One that runs out of steps may have up to 50 meV left. The size correction (after Kumagai and Oba) uses a static permittivity of 6.8 to 12.1 by axis.", "Only the nearest neighbours are listed, so longer bonds may be left out.", "The remaining notes are on the crystal's structure and ground state.", "The gap in r²SCAN is typically 20 to 30% too narrow, by our tests."], "caution": "Some of these results are doubtful; see the notes after them.", "values": {"host_band_gap_eV": 6.29, "stable_charges": [0, -1], "further_charges_may_be_stable": true, "transition_levels": [{"charges": "0/-1", "above_valence_band_eV": 1.01, "below_conduction_band_eV": 5.29}]}, "structure": {"cell": {"a": 5.4, "b": 7.033, "c": 5.453, "beta": 116.46}, "sites": [["Na", "2a", 0.1376, 0, 0.2572], ["Ca", "2a", 0.504, 0.2516, -0.007], ["H", "2a", 0.4603, 0.268, 0.4639], ["Si", "2a", 0.1566, 0.5116, 0.3737], ["O", "2a", 0.1755, 0.0024, 0.802], ["O", "2a", 0.2651, 0.5047, 0.7032], ["O", "2a", 0.2885, 0.6928, 0.2884], ["O", "2a", 0.2888, 0.315, 0.2948]], "relaxed_in": "r²SCAN", "starting_structure": "a measured one from the Crystallography Open Database"}, "ground_state": {"method": "r²SCAN", "program": "our DFT code", "energy_above_hull_meV_per_atom": 0, "magnetic_order": "none"}, "notes_on_the_results": {"notes": ["VASP then ran HSE06 on two of the defect's structures and on the perfect cell, with the atoms held. Those are the states that were stable in r²SCAN or might become so, and the hybrid hasn't tested any other charge. The valence-band top is the perfect cell's highest level, moved by r²SCAN's step from its k-point to the true top, and the gap of 6.3 eV is HSE06's by our DFT code.", "As the Fermi level rises through the gap, the defect's charge goes from 0 to −1. (0/−1) lies 1.01 eV above the valence-band top and 5.29 eV below the conduction-band bottom. No positive state was found to be stable in the gap (but no starting structure put a second hole into the first one's distortion).", "Counting from the valence-band top, the study from r²SCAN's energies, in the same gap, has (0/−1) at 1.95 eV. That study's energy at a charge of 0 isn't plain r²SCAN's, whose self-interaction tends to spread a carrier. The trapped hole's energy is taken from its orbital, as calculated in the same structure without that carrier.", "At a charge of −1, it has 5 O at 2.09 to 2.55 Å and 2 H at 2.49 to 2.75 Å, where Ca had 6 O at 2.31 to 2.44 Å and 2 H at 2.68 to 2.79 Å (of which 1 O is now 2.76 Å away), and lies 0.3 Å off the site. At a charge of 0, with one unpaired electron and 89% of the atoms' spin on two O, it has 4 O at 1.99 to 2.57 Å and 2 H at 2.51 to 2.68 Å, where Ca had 6 O at 2.31 to 2.44 Å and 2 H at 2.68 to 2.79 Å (of which 2 O are now 2.77 to 2.83 Å away), and lies 0.5 Å off the site.", "With self-interaction taken out, the study in r²SCAN traps a hole 1.95 eV from the valence-band top, at a charge of 0. Methods can differ by half an eV or more on such a carrier, even on one structure.", "HSE06 often makes so wide a gap too narrow, by a few tenths of an eV or, in the widest, by over 2 eV, so levels may lie further from one edge or both than is given, and one just inside the true gap may be missed."]}, "run_times": {"this_property": ["Our DFT code, r²SCAN single point (16 atoms, 48 k-points): 11 s on 4 vCPUs (Intel Xeon Platinum 8488C).", "Our DFT code, HSE06 single point with band energies (16 atoms, 32 k-points, bands at 1 k-point): 38 s on 16 vCPUs (AMD EPYC).", "Our DFT code, r²SCAN single point with band energies (16 atoms, 96 k-points, bands at 4 k-points): 22 s on 4 vCPUs (AMD EPYC).", "Our DFT code, r²SCAN DFPT Γ-point phonons, permittivity and Born charges with their ground state (16 atoms, 48 k-points, further k-points of its own for the field's response): 29 s on 16 vCPUs (AMD EPYC).", "pydefect, finite-size charge corrections, 21 runs: 2 to 5 s each on 4 vCPUs, summing to 60 s.", "Its runs, timed or not, include those on the perfect crystal, and the semilocal search for the defect's structures."]}}